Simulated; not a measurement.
{"step": "Hf(CH3)2* + H* → Hf(CH3)* + CH4*", "face": "HfSi(210)", "about": "Part of a network of reactions for the thermal atomic layer deposition of HfSi on itself. The slab was cut from the crystal at rev-vdW-DF2's lattice (a = 6.878, b = 3.778, c = 5.234 Å), and is 6.0 Å thick, with its lowest 42% of atoms held and Si outermost. In rev-vdW-DF2 it had the lowest surface energy of 39 endings of 9 low-index faces that aren't polar, each in its smallest cell, at chemical potentials midway between those of the film's equilibria with its two neighbouring solids. In rev-vdW-DF2's tests of this slab with Cl, CO and an adatom, a finer k-mesh than the energies' moved an energy of adsorption by up to 0.004 eV (0.2%), a wider cell (where the site was the same) by 0.009 eV (0.5%), and more held layers by 0.07 eV (4.1%), where the percentages are of those energies' mean size.", "method": "Plane-wave PAW DFT in our DFT code. rev-vdW-DF2 made the structures and vibrations, from starts that learned potentials proposed, and r²SCAN+rVV10, optB88-vdW and RPBE are single points on those structures. optB88-vdW is close kin to rev-vdW-DF2, so their agreement shows little, and RPBE has no dispersion, so it binds large fragments too weakly. A star marks what is adsorbed. Each fragment is alone in its cell on a clean face, where a film that grows is crowded and rough. Energies are electronic, with no zero-point energy unless they say so. The slab is Hf24Si24, with its lowest 20 atoms held, in a cell of 1.07 nm² by 22.5 Å, with a dipole correction. Its k-mesh is 2×2 shifted for structures and 3×3 for energies, which are extrapolated from a Gaussian smearing of 0.2 eV. Each energy had a search for lower electronic states. rev-vdW-DF2's also tested for a magnet, and the other methods have spin only where it found one. Wavenumbers are with the slab held still, so by the reduced mass the stretch of a bond to one of its atoms is too low, by up to about half where that atom is much the lighter. Reactants and products are each at their lowest found, and apart, from runs that aren't among those timed here. Atoms count as bonded within 1.22 times the sum of their covalent radii plus 0.1 Å, and hollows of different stacking aren't told apart.", "search": "The learned potential PET-MAD began 18 scans and 40 guesses with the bonds half made, and refined the lowest, which it also tried at 24 other places. Another learned potential climbed from 32 copies of the lowest tops. DFT tried 2 of the lowest paths, and a lower one may exist. Moves between sites and conformers are taken to be faster than the step. One calculator jumped between all these structures, which is the likely cause of any warning on its trajectory's energy.", "known_errors": ["Against 15 barriers of small molecules on Ru, Rh, Ir and NiAl, derived from measurements (three are those of functionals that match molecular beams, one of them RPBE), the mean absolute error was 0.41 eV (46% of the mean size) in rev-vdW-DF2, 0.50 (55%) in r²SCAN+rVV10, 0.35 (39%) in optB88-vdW and 0.16 (18%) in RPBE. On average rev-vdW-DF2 put the 7 from the gas 0.56 eV (77%) too low, the 5 splittings on the surface 0.29 eV (31%) too low and the 3 recombinations 0.28 eV (22%) too high. In rev-vdW-DF2, 29 differences between them of over 0.2 eV (0.87 on average) were 58% off, and 86% had the right sign. So rev-vdW-DF2 missed our pass mark (0.2 eV and 25%, with differences under 50% off and 85% right in sign). RPBE met it. Trends between faces are barely tested. No measured case had a halogen, a precursor or a large ligand, or was on Mo or a silicide.", "In all 26 whole reactions that were checked against tabulated enthalpies (of metal halides, carbonyls and RuO₄), all four methods put the way from the gaseous precursor to the film too far uphill, by a mean 1.6 to 1.9 eV a molecule (47% to 57% of the mean size). Their spread doesn't show this error, and how it's shared among the steps is unknown.", "A random 162 steps were searched again on PET-MAD alone, about three times as hard and from another seed. In rev-vdW-DF2 its top was over 0.1 eV lower (about 14% of a typical barrier) in 24, and that much higher in 11. Only 10 of the lower ones were converged saddles that lead to the products, and those were at most 0.5 eV lower.", "As a test of the program alone, VASP made r²SCAN+rVV10 single points on the same structures for 1099 steps of smaller fragments without spin. Its barriers differed from our DFT code's by a mean 0.004 eV (0.6% of their mean size), and by at most 0.03."], "outcome": "The top is a saddle that was converged on DFT's forces, with a negative curvature along its mode. DFT relaxations from its two sides gave the structures before and after it. Those could stop at 0.05 eV/Å, so either may be a shelf and no true minimum. It's the highest point of a path of several stages, not all of which DFT followed.", "top_above_the_reactants_eV": {"rev-vdW-DF2": 0.97, "r²SCAN+rVV10": 1.02, "optB88-vdW": 1.01, "RPBE": 0.94, "range": "0.08 eV, 8% of their mean size (0.05 eV without RPBE)"}, "reaction_energy_eV": {"rev-vdW-DF2": 0.43, "r²SCAN+rVV10": 0.56, "optB88-vdW": 0.42, "RPBE": 0.28, "range": "0.28 eV, 66% of their mean size (0.14 eV without RPBE)", "signs": "agree"}, "rates": {"about": "By transition-state theory, at kT/h over the highest in free energy of the top and the two sides, with no tunnelling, diffusion or count of equivalent paths. Where two fragments meet, a constant is per site, and is to be multiplied by both coverages. The adsorbate's atoms vibrate harmonically on a rigid slab, with imaginary modes and those under 50 cm⁻¹ raised to that, which understates the entropy of what is loosely bound.", "°C": [200, 300, 400], "forward": {"rev-vdW-DF2_zero_point_change_to_the_top_eV": 0.01, "rev-vdW-DF2_prefactor_over_the_top_at_300_°C_per_s": "1.0e+13", "log10_rate_constant_per_s": {"rev-vdW-DF2": [2.5, 4.4, 5.7], "r²SCAN+rVV10": [2.0, 4.0, 5.3], "optB88-vdW": [2.1, 4.0, 5.3], "RPBE": [2.8, 4.6, 5.9], "range": [0.8, 0.6, 0.6], "range_without_RPBE": [0.5, 0.4, 0.4]}}, "backward": {"rev-vdW-DF2_zero_point_change_to_the_top_eV": -0.15, "rev-vdW-DF2_prefactor_over_the_top_at_300_°C_per_s": "7.7e+11", "log10_rate_constant_per_s": {"rev-vdW-DF2": [7.8, 8.5, 9.0], "r²SCAN+rVV10": [8.6, 9.2, 9.6], "optB88-vdW": [7.1, 8.0, 8.6], "RPBE": [6.4, 7.4, 8.1], "range": [2.2, 1.8, 1.5], "range_without_RPBE": [1.5, 1.2, 1.0]}}}, "in_rev-vdW-DF2": {"apart": {"Hf(CH3)2*": "Hf to 4 Hf and 2 Si; C to 1 Hf (×2)", "H*": "H to 2 Hf", "Hf(CH3)*": "Hf to 4 Hf and 2 Si; C to 1 Hf", "CH4*": "no bond to the slab"}, "along_the_path": {"before": {"eV_against_the_top_on_the_structures_mesh": -1.49, "parting_Hf1–C6_Å": 2.32, "forming_C6–H10_Å": 2.98, "bonded": "Hf to 3 Hf and 2 Si; C to 1 Hf (×2); H to 1 Hf"}, "top": {"eV_against_the_top_on_the_structures_mesh": 0.0, "parting_Hf1–C6_Å": 2.41, "forming_C6–H10_Å": 1.43, "bonded": "Hf to 4 Hf and 2 Si; C to 1 Hf; H to 1 Hf"}, "after": {"eV_against_the_top_on_the_structures_mesh": -0.48, "parting_Hf1–C6_Å": 2.84, "forming_C6–H10_Å": 1.11, "bonded": "Hf to 3 Hf and 2 Si; C to 1 Hf"}}, "at_the_top": {"bonds_to_the_slab_Å": {"Hf1–Si(s)": [2.51, 2.81], "Hf1–Hf(s)": [3.08, 3.14, 3.21, 3.73], "C2–Hf(s)": [2.54], "H10–Hf(s)": [2.15]}, "own_bonds_Å": {"Hf1–C2": 2.25, "Hf1–C6": 2.41, "Hf1–H10": 1.98}, "bader_charge_e": 0.12, "bader_charges_e": {"Hf1": 1.26, "C2": -0.6, "C6": -0.36}, "work_function_eV": {"clean": 4.4, "with_it": 3.48}, "d_band_centre_of_the_bonded_atoms_when_clean_eV": 1.42, "largest_move_of_a_slab_atom_Å": 0.41, "wavenumbers_cm-1": "1053i 69 80 85 132 147 150 236 246 276 338 361 508 543 556 657 1067 1178 1181 1333 1343 1358 1378 1463 2757 2795 2858 2889 2898 3000", "structure_Å": "Hf1 0.00 0.00 1.38; C2 -0.85 1.92 2.17; H3 -1.11 3.00 2.04; H4 0.05 1.96 2.84; H5 -1.70 1.50 2.74; C6 1.46 -1.59 2.46; H7 1.89 -2.58 2.19; H8 2.15 -1.12 3.18; H9 0.47 -1.82 2.93; H10 1.80 -0.82 1.31; Si(s) -0.32 -0.08 -1.11; Hf(s) -2.98 -0.05 -0.87; Hf(s) 2.10 1.08 -0.79; Hf(s) 1.52 -2.10 -0.40; Hf(s) -0.83 2.43 -0.32; Si(s) -1.22 -2.17 0.08"}}, "notes_on_the_results": {"doubts": ["The minimum just before the top, with the reactants side by side, lies 0.54 eV below them apart, so the barrier from there is that much higher."]}, "run_times": ["a search for a fragment's poses with the learned potential PET-MAD (57 atoms): 214 s on 16 vCPUs (AMD EPYC).", "a search for a step's saddles with the learned potential PET-MAD (58 atoms): 1,031 s on 16 vCPUs (AMD EPYC).", "rev-vdW-DF2 search for a saddle and its ends in our DFT code, with the learned potential PET-MAD choosing the steps, 2 runs (58 atoms): 1,251 to 4,750 s each on 16 vCPUs (AMD EPYC, Intel Xeon).", "rev-vdW-DF2 relaxation of a slab in our DFT code (48 atoms): 69 s on 16 vCPUs (Intel Xeon).", "rev-vdW-DF2 single point on a slab in our DFT code, with a search for lower electronic states, 3 runs (48 to 58 atoms): 25 to 260 s each on 16 vCPUs (AMD EPYC, Intel Xeon).", "r²SCAN+rVV10 single point on a slab in our DFT code, with a search for lower electronic states, 2 runs (48 to 58 atoms): 90 to 226 s each on 16 vCPUs (AMD EPYC, Intel Xeon).", "optB88-vdW single point on a slab in our DFT code, with a search for lower electronic states, 2 runs (48 to 58 atoms): 42 to 50 s each on 16 vCPUs (AMD EPYC).", "RPBE single point on a slab in our DFT code, with a search for lower electronic states, 2 runs (48 to 58 atoms): 24 to 31 s each on 16 vCPUs (AMD EPYC).", "searches for saddles and their ends with a learned potential, and not DFT (58 atoms): 27 s on one shared H100.", "rev-vdW-DF2 force constants of an adsorbate by finite differences in our DFT code, 2 runs (58 atoms): 293 to 450 s each on 16 vCPUs (AMD EPYC)."]}